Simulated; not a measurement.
{"formula": "Ca3BrCl5", "space_group": "Cmmm", "property": "spin–orbit splittings at the band edges", "method": {"name": "r²SCAN with spin–orbit coupling", "program": "dft", "known_error": "In our tests on 11 semiconductors with no atom heavier than tellurium, r²SCAN's split-off energies were typically 5% under the measured ones (in Carrier and Wei, arXiv:cond-mat/0403409), while its gaps are usually too narrow, and its spin splittings have had only one test against measurement (Sakano et al., arXiv:1205.3005)."}, "notes": ["The bands, and so the gap, were made self-consistent with spin–orbit coupling, with no atom moved.", "The crystal has an inversion, which with time reversal keeps every level twofold, so no band's spins are split.", "The remaining notes are on the crystal's structure and ground state.", "The gap of a halide in r²SCAN+rVV10 is typically 25 to 35% too narrow, by our tests."], "values": {"r²SCAN_gap_without_the_coupling_eV": 5.55, "r²SCAN_gap_with_the_coupling_eV": 5.52, "valence_top_at": "Γ", "conduction_bottom_at": "Γ", "valence_spin_splitting_meV": 0, "valence_spin_splitting_coefficient_α_eV_Å": 0, "conduction_spin_splitting_meV": 0, "conduction_spin_splitting_coefficient_α_eV_Å": 0}, "structure": {"cell": {"a": 8.967, "b": 27.645, "c": 4.177}, "sites": [["Ca", "2a", 0, 0, 0], ["Ca", "2c", 0.5, 0, 0.5], ["Ca", "4i", 0, 0.336, 0], ["Ca", "4j", 0, 0.174, 0.5], ["Br", "4i", 0, 0.103, 0], ["Cl", "4h", 0.1973, 0, 0.5], ["Cl", "4i", 0, 0.2368, 0], ["Cl", "4i", 0, 0.4351, 0], ["Cl", "8q", 0.1963, 0.3322, 0.5]], "relaxed_in": "r²SCAN+rVV10", "starting_structure": "a calculated one from the Alexandria database"}, "ground_state": {"method": "r²SCAN+rVV10", "program": "dft", "energy_above_hull_meV_per_atom": 16, "magnetic_order": "none"}, "notes_on_the_results": {"notes": ["Without the coupling, neither edge is a threefold level that lies clear of the other bands, so no split-off energy is given."]}, "run_times": {"this_property": ["r²SCAN single point, 2 runs (18 atoms): 8 s (18 k-points) and 21 s (72 k-points) on 4 vCPUs (AMD EPYC).", "r²SCAN single point with band energies (18 atoms, 18 k-points, bands at 45 k-points): 9 s on 16 vCPUs (AMD EPYC).", "r²SCAN single point with band energies (18 atoms, 18 k-points, bands at 4 k-points): 18 s on 4 vCPUs (AMD EPYC).", "r²SCAN+SOC single point with band energies (18 atoms, 18 k-points, with a search for the band edges over many further k-points): 23 s on 16 vCPUs (AMD EPYC).", "Together these used 12 vCPU-minutes."]}}